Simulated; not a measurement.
{"formula": "MnNiRuAl", "space_group": "F-43m", "property": "relaxed structure and formation energy", "method": {"name": "r²SCAN", "program": "dft", "known_error": "On magnetic metals in our tests, it missed measured formation enthalpies by 0.08 eV per atom and volumes by 2% on average. Its competing phases and elements may have used any of our builds. Put on one zero, their energies agreed within 0.13 meV per atom in nine of ten, but about one magnetic run in fifty ended in another state."}, "notes": ["A learned potential took the relaxation's first steps, and DFT finished it. No distortion of lower symmetry was looked for, except any that an order of spins or orbitals brings, so the crystal may be unstable against one.", "The hull is built from a list of measured and predicted phases of these elements, in the same method. Most of those were relaxed by a learned potential and then loosely by DFT, which in a few left the potential's cell as it was.", "In our tests the cohesive energies of 22 transition metals missed by 0.4 eV per atom on average, and a compound carries its elements' errors in proportion.", "The states at the Fermi level are averaged over about 0.1 eV.", "Our list of phases has no other structure of this formula, so none was compared.", "r²SCAN can give a metal moments that are too large, or that the real one lacks, and can choose the wrong order."], "structure": {"cell": {"a": 5.875}, "sites": [["Mn", "4a", 0, 0, 0], ["Ni", "4c", 0.25, 0.25, 0.25], ["Ru", "4d", 0.75, 0.75, 0.75], ["Al", "4b", 0.5, 0.5, 0.5]], "relaxed_in": "r²SCAN", "before_relaxation": {"source": "a calculated one from the Open Quantum Materials Database", "space_group": "F-43m", "cell": {"a": 5.886}, "sites": [["Mn", "4a", 0, 0, 0], ["Ni", "4c", 0.25, 0.25, 0.25], ["Ru", "4d", 0.75, 0.75, 0.75], ["Al", "4b", 0.5, 0.5, 0.5]]}}, "values": {"formation_energy_eV_per_atom": -0.483, "energy_above_hull_meV_per_atom": 41, "cohesive_energy_eV_per_atom": 4.93, "band_gap_eV": 0.0, "states_at_fermi_level_per_eV_per_atom": 0.25, "unenhanced_sommerfeld_coefficient_mJ_per_K2_per_mol_of_atoms": 0.59, "density_g_per_cm3": 7.91, "volume_Å3_per_atom": 12.68, "magnetic_order": "ferromagnetic", "kind_of_order_is_decided_in_this_method": true, "net_moment_μB_per_formula_unit": 4.07, "dimensions_of_bonding": 3, "is_polar": false, "nearest_neighbours_Å": {"Mn–Ni": 2.54, "Mn–Ru": 2.54, "Ni–Al": 2.54}, "neighbours": {"Mn": "4 Ni at 2.54 Å, 4 Ru at 2.54 Å and 6 Al at 2.94 Å", "Ni": "4 Mn at 2.54 Å, 4 Al at 2.54 Å and 6 Ru at 2.94 Å", "Ru": "4 Mn at 2.54 Å, 4 Al at 2.54 Å and 6 Ni at 2.94 Å", "Al": "4 Ni at 2.54 Å, 4 Ru at 2.54 Å and 6 Mn at 2.94 Å"}, "lowest_mixture_of_other_formulas": [{"formula": "MnNi", "space_group": "Pm-3m", "share_of_atoms": 0.375, "formation_energy_eV_per_atom": -0.292, "structure_is_from": "the Materials Project"}, {"formula": "NiRu2Al3", "space_group": "Cmmm", "share_of_atoms": 0.375, "formation_energy_eV_per_atom": -0.782, "structure_is_from": "Alexandria"}, {"formula": "Ru2MnAl", "space_group": "Fm-3m", "share_of_atoms": 0.25, "formation_energy_eV_per_atom": -0.486, "structure_is_from": "the Materials Project"}], "energy_above_that_mixture_meV_per_atom": 41}, "notes_on_the_results": {"notes": ["The formation energy is relative to antiferromagnetic δ-Mn (lower in r²SCAN than its usual form), ferromagnetic fcc Ni, hcp Ru and fcc Al.", "It has no gap, as the valence and conduction bands overlap, by at least 0.50 eV."]}, "run_times": {"relaxation_and_ground_state": ["The learned potential PET-OMat, first guess at the structure, which DFT may not use (4 atoms): 10 s on 4 vCPUs (AMD EPYC).", "r²SCAN single point, 9 runs (spin-polarised): from 6 s (4 atoms, 9×9×9 k-mesh, light settings) to 31 s (16 atoms, 216 k-points, light settings) on 4 vCPUs (AMD EPYC), summing to 2.0 min.", "r²SCAN single point, 2 runs (16 atoms, spin-polarised): 11 s (256 k-points, light settings) and 27 s (1,024 k-points) on 16 vCPUs (AMD EPYC).", "r²SCAN relaxation (4 atoms, 9×9×9 k-mesh, spin-polarised, 4 steps): 12 s on 4 vCPUs (AMD EPYC).", "r²SCAN relaxation, 3 runs (spin-polarised): from 10 s (16 atoms, 196 k-points, 4 steps) to 11 s (8 atoms, 392 k-points, 5 steps) on 16 vCPUs (AMD EPYC), summing to 32 s.", "r²SCAN single point with band energies, 2 runs (4 atoms, 16×16×16 k-mesh, spin-polarised): 17 s (bands at 12 k-points) and 21 s (bands at 145 k-points) on 4 vCPUs (AMD EPYC).", "r²SCAN single point with band energies (4 atoms, 16×16×16 k-mesh, bands at 468 k-points, spin-polarised): 13 s on 16 vCPUs (AMD EPYC).", "Together these used 34 vCPU-minutes."]}}